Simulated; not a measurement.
{"formula": "Ca2Ga2O5", "space_group": "Ima2", "property": "core-level binding energy in X-ray photoemission", "of": {"line": "Ca 2p3/2"}, "method": {"name": "HSE06 without the valence electrons' spin–orbit coupling, with a core electron taken out of one atom in a supercell of 108 atoms, and the valence electrons relaxed (ΔSCF)", "program": "dft", "known_error": "In our tests without moments, this calculation in HSE06 missed 25 measured lines of B to Ti by 0.45 eV on average, mostly on the low side."}, "notes": ["The hole leaves the supercell charged. The DFT code adds 0.52 eV for its periodic images, with the electrons' permittivity of 3.6 to 3.7 that it gives in r²SCAN.", "Counted from the valence band's top, an energy tells as much of that top as of the atom's charge, and a spectrum that is counted from the Fermi level would lie higher.", "The energies are the calculation's own, with no measured line to set their scale. In the supercell, the DFT code's search for a lower state of the electrons was off. Satellites, vibrations and surfaces are left out.", "The remaining notes are on the crystal's structure and ground state.", "The gap in r²SCAN is typically 20 to 30% too narrow, by our tests."], "structure": {"cell": {"a": 14.581, "b": 5.57, "c": 5.351}, "sites": [["Ca", "8c", 0.1071, 0.0276, 0], ["Ga", "4a", 0, 0, 0.4884], ["Ga", "4b", 0.25, 0.5706, 0.0354], ["O", "4b", 0.25, 0.6238, 0.3855], ["O", "8c", 0.0142, 0.7458, 0.2401], ["O", "8c", 0.1411, 0.0702, 0.4581]], "relaxed_in": "r²SCAN", "starting_structure": "a calculated one from the Materials Project"}, "values": {"binding_energy_from_the_valence_band_top_eV": 343.26, "counted_from": "the valence band's top"}, "ground_state": {"method": "r²SCAN", "program": "dft", "energy_above_hull_meV_per_atom": 9, "magnetic_order": "none"}, "notes_on_the_results": {"notes": ["The same calculation in plain r²SCAN gives 346.46 eV. Part of that difference is the core's own, and alike in all of the element's crystals."]}, "run_times": {"this_property": ["HSE06 single point (18 atoms, 24 k-points): 53 s on 16 vCPUs (AMD EPYC).", "r²SCAN DFPT permittivity and Born charges with their ground state (18 atoms, 48 k-points, 576-point k-mesh for the field's response in a reduced basis): 2.9 min on 16 vCPUs (AMD EPYC).", "pydefect, image-charge correction: 2 s on 4 vCPUs (Intel Xeon).", "HSE06 ΔSCF core-level binding energy from a ground state and a spin-polarised core-hole run (108 atoms, 4 k-points): 51 min on 32 vCPUs (AMD EPYC).", "r²SCAN single point (18 atoms, 24 k-points): 5 s on 4 vCPUs (AMD EPYC).", "r²SCAN ΔSCF core-level binding energy from a ground state and a spin-polarised core-hole run (108 atoms, 4 k-points): 75 s on 16 vCPUs (AMD EPYC).", "Together these used 28 vCPU-hours."]}}